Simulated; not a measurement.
{"formula": "HfZrCSb", "space_group": "P-6m2", "property": "plasma frequency and Fermi velocity", "method": {"name": "r²SCAN", "program": "The DFT code and BoltzTraP2 26.3.1", "known_error": "In our tests on 28 metals, its plasma frequencies missed the measured ones by 13% in the median and were mostly too high, most of all in the magnets Fe and FeSn, at 1.7 and 2.6 times the measured."}, "notes": ["BoltzTraP2 interpolated the bands from 300 irreducible k-points. The sums over the Fermi surface are at 300 K, without spin–orbit coupling. The plasma frequency is Drude's, unscreened. All electrons are taken to have one mean free path λ, which isn't calculated. Correlations that make electrons heavier are left out."], "values": {"plasma_frequency_eV": 4.77, "rms_fermi_velocity_1e5_m_per_s": 5.84, "resistivity_times_mean_free_path_1e-16_ohm_m2": 13.1, "lowest_plasma_frequency_eV": 3.44, "highest_plasma_frequency_eV": 5.31, "resistivity_times_mean_free_path_along_best_axis_1e-16_ohm_m2": 10.6, "resistivity_times_mean_free_path_along_worst_axis_1e-16_ohm_m2": 25.5}, "structure": {"cell": {"a": 3.442, "c": 13.791}, "sites": [["Hf", "2g", 0, 0, 0.3391], ["Zr", "2h", "1/3", "2/3", 0.164], ["C", "2i", "2/3", "1/3", 0.2554], ["Sb", "1a", 0, 0, 0], ["Sb", "1d", "1/3", "2/3", 0.5]], "relaxed_in": "r²SCAN", "starting_structure": "a calculated one from the Open Quantum Materials Database"}, "ground_state": {"method": "r²SCAN", "program": "dft", "energy_above_hull_meV_per_atom": 81, "magnetic_order": "none"}, "notes_on_the_results": {"notes": ["The plasma frequency is 5.31 eV in the ab plane and 3.44 along c, with a root mean square of 4.77. On their own k-mesh, these sums have 0.45 states per eV and atom at the Fermi level.", "The resistivity times λ is 10.6 × 10⁻¹⁶ Ω m² in the ab plane and 25.5 along c, with a harmonic mean of 13.1."]}, "run_times": {"this_property": ["r²SCAN single point with band energies, 2 runs (8 atoms, 432 k-points): 30 s (bands at 120 k-points) and 37 s (bands at 72 k-points) on 4 vCPUs.", "r²SCAN single point with band energies, 3 runs (8 atoms, 432 k-points): from 10 s (bands at 300 k-points) to 22 s (bands at 320 k-points) on 16 vCPUs (AMD EPYC), summing to 48 s.", "BoltzTraP2, band interpolation and Boltzmann transport, 3 runs (8 atoms, 7 bands): from 8 s (72 irreducible k-points) to 8 s (300 irreducible k-points) on 4 vCPUs (AMD EPYC), summing to 24 s.", "Together these used 19 vCPU-minutes."]}}